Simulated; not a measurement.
{"about": "The threshold displacement energy is the least kinetic energy that one atom of a crystal has to be given for a defect to be left behind. It decides which ions and electrons damage the crystal in plasma etching, ion implantation and electron microscopy, and it depends strongly on the direction of the kick. This record gathers one atom's thresholds in all the directions that were calculated, each of which has a record of its own. Simulators of implantation and radiation damage take the mean over directions. The damage may be among any of the crystal's elements, and not only the struck one.", "case": "N, bonded to 4 Ga, in GaN (wurtzite structure)", "method": "Born–Oppenheimer molecular dynamics in r²SCAN, in VASP (plane waves to 400 eV, the PAW files Ga_d_GW, N_GW_new, the Γ point alone, no spin, and Gaussian smearing of 0.1 eV), in a cell of 192 atoms at the lattice constants of r²SCAN. One atom of the relaxed crystal is given the kick, and our own velocity Verlet integrator moves the atoms on VASP's forces. Friction on the half of the atoms that lie farthest from the kick stands in for the rest of the crystal. A trajectory ends once every atom is back on a site of its own element, though not necessarily its first one, or once the damage has stopped changing. What is left is then relaxed, and counts as damage if an atom is still out of place and the cell lies over 0.5 eV above the perfect one. The kick is raised in strides of 20%, or more while no atom gets far, and the first stride that leaves damage is halved. Where an atom first went over 1.8 bonds and came back, at under two thirds of the threshold, the kicks 9.5% on either side are tried too.", "limits": "The nuclei are classical and start at rest, with no thermal or zero-point motion, which would blur the threshold. The electrons stay in their lowest state without spin, so excited states and doping play no part. The cell as a whole is neutral, though a vacancy and an interstitial in it can take opposite charges. Damage counts as lasting if it's still there at the end, however small the barrier to its healing, so much of it may not survive at room temperature. A stronger kick doesn't always leave more damage, and a narrow window of damage can be missed between the kicks that were tried, or below them.", "tests_of_the_method": "The cell's size, the friction and the rules for ending a trajectory were tested without DFT, on 180 thresholds in eight classical models of Si, diamond, SiC, GaN, CdTe, quartz and MgO, against longer runs in cells of about 4,000 atoms with no friction, and with the damage relaxed in both. Of the thresholds for any damage, 60% were the same and 86% within 20%, but 8% differed by over a factor of 1.5, and those for a vacancy and an interstitial did about as well. In the same models a search in steps of 9.5% found a lower window of damage in a tenth of the cases, a median 30% lower. The PAW files' errors at short range are from two free atoms' energy in r²SCAN, in VASP at 400 eV, less that with all electrons, in PySCF. Of 24 relaxed vacancy–interstitial pairs that were drawn at random (in Al2O3, AlN, GaAs, Ge, MgO, Si3N4, SiC, SiGe, SiO2), and run for 0.5 ps at about 250 K, 24 lasted. ", "lab_check": "In tetrahedral semiconductors this method passed its check against measurements. It sets r²SCAN's least threshold for a vacancy and an interstitial, over 10 to 16 directions, against one study's least threshold for each atom, as measured by irradiation with electrons: Si in Si, 10.4 against 12.9 eV (−19%, Loferski and Rappaport, Phys. Rev. 111, 432 (1958)); Ge in Ge, 9.52 against 14.5 eV (−34%, Loferski and Rappaport, Phys. Rev. 111, 432 (1958)); C in diamond, 31.1 against 35 eV (−11%, Phys. Rev. B 14, 3690 (1976)); C in SiC (3C), 18 against 21 eV (−14%, Limoge, C. R. Physique 9, 370 (2008)); As in GaAs, 10.4 against 10 eV (+4%, Barry et al., IEEE Trans. Nucl. Sci. 37, 1726 (1990)); P in InP, 10.4 against 8 eV (+30%, Massarani and Bourgoin, Phys. Rev. B 34, 2470 (1986)); Ga in GaN, 23.7 against 19 eV (+25%, IEEE Trans. Nucl. Sci. (2002)). The median error is 19%, against a pass mark of 25%. Of the 13 pairs whose measured values differ by a factor of 1.5 or more, 11 are in the right order, against a mark of 80%, and the error in their log ratios is 32% of those ratios' size, against a mark of 50%. Our rule for an empty site was changed after InP's first results had been seen. That is 7 of the 14 atoms that were planned, and the rest were left out for their cost and their little use in chips. Indium in InP wasn't among them, as its two measurements disagree (3 to 4 eV, and 6.7), but our 10.4 eV is at least 55% over both, and with 6.7 the pairs' order would just miss its mark. Our damage may be among any element and has to last only a picosecond or less, whereas a measurement is put down to one element, and sees only defects that last far longer.", "crystal_in_r²SCAN": {"name": "GaN (wurtzite structure)", "axes_in_which_directions_are_indexed_Å": {"a": [3.188, 0.0, 0.0], "b": [-1.594, 2.761, 0.0], "c": [0.0, 0.0, 5.192]}, "volume_per_atom_Å³": 11.42, "masses_Da": {"Ga": 69.72, "N": 14.01}, "shortest_distance_between_the_supercell's_images_Å": 14.1, "the_struck_atom's_bonds_Å": {"Ga": [1.95, 1.95, 1.95, 1.96]}, "the_struck_atom's_Bader_charge": -1.6, "mean_Bader_charges": {"Ga": 1.6, "N": -1.6}}, "threshold_in_r²SCAN_for_any_lasting_damage": {"least_found": {"eV": 15.0, "direction": "about 3° off [1 1 −2 0], 38° from pointing at a bonded neighbour"}, "mean_over_random_directions": {"eV": 26.7, "standard_error_eV": 4.1, "standard_error_as_percent": 15, "directions": 6}}, "threshold_in_r²SCAN_for_a_vacancy_and_an_interstitial": {"least_found": {"eV": 15.0, "direction": "about 3° off [1 1 −2 0], 38° from pointing at a bonded neighbour"}, "mean_over_random_directions": {"eV": 26.7, "standard_error_eV": 4.1, "standard_error_as_percent": 15, "directions": 6}}, "by_direction_in_r²SCAN": [{"direction": "about 3° off [0 0 0 1], 69° from pointing at a bonded neighbour", "unit_vector": [0.052, 0.008, 0.999], "for_any_lasting_damage_eV": 70.8, "for_a_vacancy_and_an_interstitial_eV": 70.8, "doubts": ["Some of these results are doubtful; see the notes after them."], "notes_on_the_results": {"doubts": ["At 74.0 eV the interstitial went so far that it ends nearer a periodic image of its vacancy than the vacancy itself."]}}, {"direction": "about 3° off [0 0 0 −1], 3° from pointing at a bonded neighbour", "unit_vector": [0.008, 0.052, -0.999], "for_any_lasting_damage_eV": 70.8, "for_a_vacancy_and_an_interstitial_eV": 70.8, "doubts": ["Some of these results are doubtful; see the notes after them."], "notes_on_the_results": {"doubts": ["At 67.5 eV a Ga–N distance fell to 0.93 Å, where these PAW files put two free atoms' energy 2.1 eV (3% of the kick) over that with all electrons.", "At 74.0 eV a Ga–N distance fell to 0.92 Å, where these PAW files put two free atoms' energy 2.4 eV (3% of the kick) over that with all electrons."]}}, {"direction": "about 3° off [1 1 −2 0], 38° from pointing at a bonded neighbour", "unit_vector": [0.539, 0.842, -0.024], "for_any_lasting_damage_eV": 15.0, "for_a_vacancy_and_an_interstitial_eV": 15.0, "doubts": ["Some of these results are doubtful; see the notes after them."], "notes_on_the_results": {"doubts": ["At 14.3 eV the total energy drifted by +0.6 eV, or 4% of the kick."]}}, {"direction": "about 3° off [1 0 −1 0], 59° from pointing at a bonded neighbour", "unit_vector": [0.848, 0.528, 0.041], "for_any_lasting_damage_eV": 19.7, "for_a_vacancy_and_an_interstitial_eV": 19.7}, {"direction": "about 3° off the line of one of its bonds, towards that neighbour, 3° from pointing at a bonded neighbour", "unit_vector": [-0.792, -0.517, 0.325], "for_any_lasting_damage_eV": 28.4, "for_a_vacancy_and_an_interstitial_eV": 28.4}, {"direction": "about 3° off the line of one of its bonds, away from that neighbour, 68° from pointing at a bonded neighbour", "unit_vector": [0.844, 0.454, -0.287], "for_any_lasting_damage_eV": 16.4, "for_a_vacancy_and_an_interstitial_eV": 16.4}, {"direction": "random direction 1, along [0.11 0.08 −0.19 −1], 10° from pointing at a bonded neighbour", "unit_vector": [0.099, 0.142, -0.985], "for_any_lasting_damage_eV": 31.1, "for_a_vacancy_and_an_interstitial_eV": 31.1}, {"direction": "random direction 2, along [−0.37 1 −0.63 0.32], 20° from pointing at a bonded neighbour", "unit_vector": [-0.342, 0.883, 0.321], "for_any_lasting_damage_eV": 34.2, "for_a_vacancy_and_an_interstitial_eV": 34.2, "note": "In this direction the damage was watched three times as long as in others, since that of one kick had healed, or seemed to change, after the usual time."}, {"direction": "random direction 3, along [0.19 0.81 −1 0.17], 14° from pointing at a bonded neighbour", "unit_vector": [0.176, 0.969, 0.171], "for_any_lasting_damage_eV": 19.7, "for_a_vacancy_and_an_interstitial_eV": 19.7, "doubts": ["Some of these results are doubtful; see the notes after them."], "notes_on_the_results": {"doubts": ["At 20.6 eV an atom ends 0.89 bonds from its own site, close to where that site would count as empty or not, so the threshold for a vacancy may rest on our choice of that limit."]}}, {"direction": "random direction 4, along [−1 0.57 0.43 0.55], 33° from pointing at a bonded neighbour", "unit_vector": [-0.856, 0.069, 0.512], "for_any_lasting_damage_eV": 16.4, "for_a_vacancy_and_an_interstitial_eV": 16.4}, {"direction": "random direction 5, along [−0.79 −0.21 1 −0.34], 40° from pointing at a bonded neighbour", "unit_vector": [-0.708, -0.626, -0.326], "for_any_lasting_damage_eV": 41.0, "for_a_vacancy_and_an_interstitial_eV": 41.0}, {"direction": "random direction 6, along [0.45 −1 0.55 0.56], 32° from pointing at a bonded neighbour", "unit_vector": [0.384, -0.765, 0.516], "for_any_lasting_damage_eV": 18.0, "for_a_vacancy_and_an_interstitial_eV": 18.0, "note": "In this direction the damage was watched three times as long as in others, since that of one kick had healed, or seemed to change, after the usual time."}], "structures": {"about": "Lengths are in Å, positions are Cartesian, and atoms are counted from 0.", "primitive_cell": {"symbols": ["Ga", "Ga", "N", "N"], "cell": [[3.1878, 0.0, 0.0], [-1.5939, 2.7608, 0.0], [0.0, 0.0, 5.1916]], "positions": [[0.0, 1.8405, 0.0001], [1.5939, 0.9203, 2.5959], [0.0, 1.8405, 1.956], [1.5939, 0.9203, 4.5518]]}, "struck_atom_of_the_primitive_cell": 2, "supercell_in_primitive_vectors": [[3, 3, -2], [-3, -3, -2], [1, 5, 0]], "struck_atom_of_the_supercell": {"number": 2, "starts_at": [-3.188, -3.681, -8.427]}}, "run_times": ["a leg of a r²SCAN trajectory in VASP, 248 runs (192 atoms): 308 to 8,506 s each on 32 vCPUs (AMD EPYC, Intel Xeon).", "r²SCAN relaxation after a trajectory, in VASP, 15 runs (192 atoms): 742 to 3,134 s each on 32 vCPUs (AMD EPYC, Intel Xeon)."]}